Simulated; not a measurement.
{"conductor": "TaAs (TaAs type)", "space_group": "I4_1md (109)", "shape": "a free-standing (001) film whose faces are the two unlike sides of one cut, with the upper ending in Ta", "atoms_in_the_bare_cut's_repeat": "Ta4As4", "cover_on_the_upper_face": "F", "nominal_thickness_nm_at_r²SCAN's_lattice": 1.17, "series": ["The (001) films of TaAs (TaAs type) whose faces are the two unlike sides of one cut, with the upper ending in Ta, with F on the upper face", "Covers on the 1.17 nm (001) film of TaAs (TaAs type) whose faces are the two unlike sides of one cut, with the upper ending in Ta"], "about": "The ballistic conductance counts the channels that are open along the current, with the atoms at rest. It's the most that this perfect periodic structure could pass, with ideal contacts, and isn't a resistivity: a real line conducts far less once it's longer than a mean free path, and roughness can scatter its surface's states most.", "method": "Plane-wave PAW DFT in VASP, in r²SCAN, PBEsol, RPBE and PBEsol+SOC, at 450 eV, with the datasets F, As and Ta_pv, about 13 Å of vacuum and no dipole correction. The structure is r²SCAN's, and in PBEsol and RPBE it's scaled evenly to that method's own bulk volume, without being relaxed again. PBEsol+SOC adds spin–orbit coupling to PBEsol's converged potential, without further self-consistency. The self-consistent run, which gives the work function, has a Gaussian smearing of 0.06 eV, and k-points that span 60 Å or more. In its fixed potential we took the bands and their slopes at 829 k-points in r²SCAN, on a mesh that is 2 times as fine near the Fermi level. Our own script then continued each level linearly across its cell of that mesh, found the chemical potential at 300 K, and averaged the number of open channels over the electrons' energies. The bulk's values are calculated likewise, along the same direction, with our tests' finer mesh and shorter step, which may still leave them a few per cent too high. The nominal thickness is that of a layer that holds the conductor's atoms at the bulk's mean volume for an atom. The adsorption energy is over the bare film and half of a molecule of F2, at 0 K and with no zero-point energy, so a negative one binds. 1 fΩ m² is 10⁻¹⁵ Ω m², and one quantum is 77.5 µS.", "structure_found_by": "It's a flat cut through the crystal. It keeps r²SCAN's bulk lattice along its plane, in the shortest repeat. PBEsol relaxed all its atoms, both as cut and from a shaken start with no symmetry. The shaken one ended no lower, to within 5 meV, so r²SCAN then relaxed the other. Longer repeats and other packings weren't searched, so it needn't be the lowest form, and a real film might reconstruct or break up. One F atom in each repeat was then set on the upper face at 6 places in turn, and the whole film was shaken and relaxed in PBEsol. Those ended up to 0.29 eV apart, and r²SCAN relaxed the lowest, in any symmetry that it nearly had and that cost it no energy. It did the same for the next that was over 0.02 eV higher, and this is the lower of the two. Other coverages, other orders and starts beneath the face weren't tried. The cover has one atom in each repeat of the bare film, or 8.4 per nm². It's perfectly ordered, so it changes the bands but scatters nothing. Its atoms lie 3.4 Å apart, in rows that are 3.4 Å apart and run at 0° to [010] and 90° to [100]. r²SCAN's relaxation has 0.1 eV of smearing, and k-points that span 40 Å or more. With those it also tried a start with parallel moments and one with mixed signs. No moment of 0.1 μB stayed that lowers the cell by 3 meV, so the final runs start with no spin. The bare film, with which it's compared, is magnetic.", "tests": "Our sums gave free electrons' exact conductance within 1% in one, two and three dimensions, but they can miscount at a node or a small gap, usually upwards, unless the mesh there is very fine. Several metals' bulk conductances are within about 1% of those that a second code, our DFT code, gave by another method, and CoSi's and CuAl2's within 3%. A finer mesh moved most tested bulks' by at most about 1%. In seven films, of Cu, Ru, Mo, NiAl, MoP, CoSi and NbAs, a cutoff of 600 eV, 5 Å more vacuum, denser k-points or a finer mesh for the bands moved r²SCAN's conductance by at most 1.1%, its excess energy by 0.4% and its work function by 0.03 eV (0.7%). ", "lab_check": "The conductance hasn't been checked against measurements. The work functions missed our check, on 24 clean faces of ten elements, in films of 1.5 nm or more, against Derry, Kern and Worth's recommended values (as arXiv:1902.07811 quotes them). On average r²SCAN's were 0.28 eV (5.9%) off, PBEsol's 0.20 eV (4.2%) and RPBE's 0.41 eV (8.7%), mostly too low, where our mark was 5%. Their changes between faces were 38 to 43% off, against a mark of 35%, though about 89% had the right sign.", "doubts": ["Some of these results are doubtful; see the notes after them."], "results": {"r²SCAN": {"ballistic_conductance_along": {"[010]": {"in_quanta_of_2e2_over_h_per_nm_of_width": 2.77, "per_area_of_the_cross_section_per_fOhm_m2": 0.183, "the_bulk's_per_fOhm_m2": 0.0381, "over_the_bulk's": 4.81, "over_the_bare_film's": 0.786, "quanta_with_the_chemical_potential_shifted_by_eV": {"-0.2": 4.23, "-0.1": 3.39, "+0.1": 2.09, "+0.2": 3.8}, "conductivity_over_the_bulk's_if_all_states_had_one_lifetime": 3.1}, "[100]": {"in_quanta_of_2e2_over_h_per_nm_of_width": 5.91, "per_area_of_the_cross_section_per_fOhm_m2": 0.391, "the_bulk's_per_fOhm_m2": 0.0381, "over_the_bulk's": 10.3, "over_the_bare_film's": 1.46, "quanta_with_the_chemical_potential_shifted_by_eV": {"-0.2": 7.03, "-0.1": 6.53, "+0.1": 5.03, "+0.2": 4.09}, "conductivity_over_the_bulk's_if_all_states_had_one_lifetime": 8.65}}, "density_of_states_at_the_chemical_potential_per_eV_and_atom_of_the_conductor": 0.334, "the_bulk's_density_of_states": 0.0314, "mean_of_the_two_faces'_work_functions_eV": 5.74, "adsorption_energy_eV_per_atom": -5.05}, "PBEsol": {"lengths_scaled_by": 0.994, "ballistic_conductance_along": {"[010]": {"in_quanta_of_2e2_over_h_per_nm_of_width": 3.56, "per_area_of_the_cross_section_per_fOhm_m2": 0.237, "the_bulk's_per_fOhm_m2": 0.0376, "over_the_bulk's": 6.31, "over_the_bare_film's": 0.63, "quanta_with_the_chemical_potential_shifted_by_eV": {"-0.2": 4.94, "-0.1": 3.95, "+0.1": 4.07, "+0.2": 5.44}, "conductivity_over_the_bulk's_if_all_states_had_one_lifetime": 4.26}, "[100]": {"in_quanta_of_2e2_over_h_per_nm_of_width": 6.19, "per_area_of_the_cross_section_per_fOhm_m2": 0.412, "the_bulk's_per_fOhm_m2": 0.0376, "over_the_bulk's": 11.0, "over_the_bare_film's": 0.903, "quanta_with_the_chemical_potential_shifted_by_eV": {"-0.2": 6.66, "-0.1": 6.94, "+0.1": 5.06, "+0.2": 4.29}, "conductivity_over_the_bulk's_if_all_states_had_one_lifetime": 8.24}}, "density_of_states_at_the_chemical_potential_per_eV_and_atom_of_the_conductor": 0.434, "the_bulk's_density_of_states": 0.0321, "mean_of_the_two_faces'_work_functions_eV": 5.58, "adsorption_energy_eV_per_atom": -4.89}, "RPBE": {"lengths_scaled_by": 1.0099, "ballistic_conductance_along": {"[010]": {"in_quanta_of_2e2_over_h_per_nm_of_width": 3.11, "per_area_of_the_cross_section_per_fOhm_m2": 0.203, "the_bulk's_per_fOhm_m2": 0.0378, "over_the_bulk's": 5.39, "over_the_bare_film's": 0.769, "quanta_with_the_chemical_potential_shifted_by_eV": {"-0.2": 4.75, "-0.1": 3.58, "+0.1": 3.6, "+0.2": 5.2}, "conductivity_over_the_bulk's_if_all_states_had_one_lifetime": 3.69}, "[100]": {"in_quanta_of_2e2_over_h_per_nm_of_width": 5.87, "per_area_of_the_cross_section_per_fOhm_m2": 0.384, "the_bulk's_per_fOhm_m2": 0.0378, "over_the_bulk's": 10.2, "over_the_bare_film's": 1.15, "quanta_with_the_chemical_potential_shifted_by_eV": {"-0.2": 6.65, "-0.1": 6.58, "+0.1": 4.91, "+0.2": 4.2}, "conductivity_over_the_bulk's_if_all_states_had_one_lifetime": 8.13}}, "density_of_states_at_the_chemical_potential_per_eV_and_atom_of_the_conductor": 0.41, "the_bulk's_density_of_states": 0.0355, "mean_of_the_two_faces'_work_functions_eV": 5.5, "adsorption_energy_eV_per_atom": -4.69}, "PBEsol+SOC": {"lengths_scaled_by": 0.994, "ballistic_conductance_along": {"[010]": {"in_quanta_of_2e2_over_h_per_nm_of_width": 4.18, "per_area_of_the_cross_section_per_fOhm_m2": 0.278, "the_bulk's_per_fOhm_m2": 0.0291, "over_the_bulk's": 9.56, "quanta_with_the_chemical_potential_shifted_by_eV": {"-0.2": 4.77, "-0.1": 4.5, "+0.1": 3.83, "+0.2": 4.67}, "conductivity_over_the_bulk's_if_all_states_had_one_lifetime": 8.31}, "[100]": {"in_quanta_of_2e2_over_h_per_nm_of_width": 6.02, "per_area_of_the_cross_section_per_fOhm_m2": 0.401, "the_bulk's_per_fOhm_m2": 0.0291, "over_the_bulk's": 13.8, "quanta_with_the_chemical_potential_shifted_by_eV": {"-0.2": 6.1, "-0.1": 6.67, "+0.1": 4.84, "+0.2": 4.32}, "conductivity_over_the_bulk's_if_all_states_had_one_lifetime": 13.1}}, "density_of_states_at_the_chemical_potential_per_eV_and_atom_of_the_conductor": 0.475, "the_bulk's_density_of_states": 0.038}}, "agreement_on_the_conductance_per_area": {"[010]": {"range_across_methods_as_percent_of_their_mean": 42, "it_is": "above the bulk's in every method"}, "[100]": {"range_across_methods_as_percent_of_their_mean": 7, "it_is": "above the bulk's in every method"}}, "inside_the_film": {"about": "In r²SCAN. The shares of the conductance along [010] weigh each state by its projections on the atoms' spheres, which favour d orbitals.", "layers": 8, "spacings_of_the_top_layers_in_the_bulk_and_here_A": [[0.968, 0.917], [1.962, 1.986], [0.968, 0.979]], "the_cover": {"atoms_per_nm2": 8.4, "height_over_the_conductor's_highest_atom_A": 1.87, "bonds_within_1.25_times_its_shortest_A": {"Ta": [1.87]}, "percent_of_the_conductance": 2.1}, "percent_of_the_conductance_by_layer_from_the_top": [["Ta", 25.6], ["As", 2.5], ["Ta", 20.5], ["As", 2.1], ["Ta", 11.7], ["As", 3.1], ["Ta", 13.9], ["As", 18.4]]}, "structure_in_r²SCAN": {"repeat_A": [[3.4446, 0.0, 0.0], [0.0, 3.4446, 0.0]], "currents'_directions": {"[010]": [1.0, 0.0, 0.0], "[100]": [0.0, -1.0, 0.0]}, "atoms_A": [["As", 0.14, 1.861, 7.296], ["Ta", 1.862, 0.139, 8.345], ["As", 0.14, 0.139, 10.309], ["Ta", 1.862, 1.861, 11.304], ["As", 1.862, 0.139, 13.274], ["Ta", 0.14, 1.861, 14.253], ["As", 1.862, 1.861, 16.239], ["Ta", 0.14, 0.139, 17.156], ["F", 0.14, 0.139, 19.027]]}, "notes_on_the_results": {"doubts": ["Of the bare film. A start with moments didn't settle or gave no result, so a lower magnetic state may be missed.", "Of the bare film. It has moments in r²SCAN, unlike the bulk in these runs. r²SCAN tends to overestimate a metal's moments, so they may be too large or spurious."]}, "run_times": ["r²SCAN relaxation of a bulk crystal, in VASP, 2 runs (4 atoms): 40 to 210 s each on 16 vCPUs (AMD EPYC, Intel Xeon).", "r²SCAN bands of a bulk crystal, in VASP (4 atoms): 4,502 s on 32 vCPUs (Intel Xeon).", "PBEsol relaxation of a bulk crystal, in VASP, 2 runs (4 atoms): 20 to 116 s each on 16 vCPUs (AMD EPYC).", "PBEsol bands of a bulk crystal, in VASP (4 atoms): 2,964 s on 32 vCPUs (AMD EPYC).", "RPBE relaxation of a bulk crystal, in VASP, 2 runs (4 atoms): 23 to 119 s each on 16 vCPUs (AMD EPYC).", "RPBE bands of a bulk crystal, in VASP (4 atoms): 3,345 s on 32 vCPUs (AMD EPYC).", "PBEsol bands with spin–orbit coupling of a bulk crystal, in VASP (4 atoms): 20,873 s on 32 vCPUs (Intel Xeon).", "PBEsol relaxation of a film, in VASP, 10 runs (8 to 9 atoms): 51 to 1,157 s each on 16 vCPUs (AMD EPYC, Intel Xeon).", "r²SCAN relaxation of a film, in VASP, 4 runs (8 to 9 atoms): 398 to 719 s each on 16 vCPUs (AMD EPYC, Intel Xeon).", "r²SCAN single point of a film, in VASP, 9 runs (8 to 9 atoms): 333 to 7,463 s each on 16 vCPUs (AMD EPYC).", "r²SCAN bands of a film, in VASP, 2 runs (8 to 9 atoms): 4,461 to 5,115 s each on 16 vCPUs (AMD EPYC).", "r²SCAN single point of a bulk crystal, in VASP (4 atoms): 140 s on 16 vCPUs (AMD EPYC).", "PBEsol bands of a film, in VASP, 2 runs (8 to 9 atoms): 491 to 954 s each on 16 vCPUs (AMD EPYC, Intel Xeon).", "PBEsol single point of a film, in VASP, 2 runs (8 atoms): 266 to 272 s each on 16 vCPUs (AMD EPYC, Intel Xeon).", "PBEsol single point of a bulk crystal, in VASP (4 atoms): 45 s on 16 vCPUs (Intel Xeon).", "RPBE bands of a film, in VASP, 2 runs (8 to 9 atoms): 467 to 1,024 s each on 16 vCPUs (AMD EPYC, Intel Xeon).", "RPBE single point of a film, in VASP, 2 runs (8 atoms): 179 to 280 s each on 16 vCPUs (AMD EPYC, Intel Xeon).", "RPBE single point of a bulk crystal, in VASP (4 atoms): 52 s on 16 vCPUs (AMD EPYC).", "PBEsol relaxation of a film, in VASP, which ended unfinished, 2 runs (9 atoms): 1,171 to 1,529 s each on 16 vCPUs (Intel Xeon).", "r²SCAN relaxation of a molecule, in VASP, 2 runs (2 atoms): 22 to 31 s each on 16 vCPUs (AMD EPYC).", "r²SCAN single point of a molecule, in VASP (2 atoms): 42 s on 16 vCPUs (AMD EPYC).", "PBEsol relaxation of a molecule, in VASP, 2 runs (2 atoms): 6 to 47 s each on 16 vCPUs (AMD EPYC).", "PBEsol single point of a molecule, in VASP (2 atoms): 12 s on 16 vCPUs (AMD EPYC).", "RPBE relaxation of a molecule, in VASP, 2 runs (2 atoms): 8 to 17 s each on 16 vCPUs (AMD EPYC).", "RPBE single point of a molecule, in VASP (2 atoms): 12 s on 16 vCPUs (AMD EPYC).", "PBEsol bands with spin–orbit coupling of a film, in VASP (9 atoms): 1,340 s on 16 vCPUs (AMD EPYC)."]}